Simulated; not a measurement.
{"formula": "Ti5Te", "space_group": "Cmmm", "property": "relaxed structure and formation energy", "method": {"name": "r²SCAN", "program": "dft", "known_error": "On alloys and other crystals with few anions or none in our tests, it missed measured formation enthalpies by 0.05 eV per atom and volumes by 1.5% on average. Its competing phases and elements may have used any of our builds. Put on one zero, their energies agreed within 0.13 meV per atom in nine of ten, but about one magnetic run in fifty ended in another state."}, "notes": ["DFT took every step of the relaxation. No distortion of lower symmetry was looked for, except any that an order of spins or orbitals brings, so the crystal may be unstable against one.", "The values with spin–orbit coupling rest on a further run, with no atom moved and the spins started along c. All the others leave it out.", "The hull is built from a list of measured and predicted phases of these elements, in the same method. Most of those were relaxed by a learned potential and then loosely by DFT, which in a few left the potential's cell as it was.", "In our tests the cohesive energies of 22 transition metals missed by 0.4 eV per atom on average, and a compound carries its elements' errors in proportion.", "The states at the Fermi level are averaged over about 0.1 eV.", "A label such as Ti1 counts that element's sites, in the structure's order.", "The formation energy is relative to ω-Ti (lower in r²SCAN than its usual form) and trigonal Te.", "Our list of phases has no other structure of this formula, so none was compared.", "r²SCAN can give a metal moments that are too large, or that the real one lacks, and can choose the wrong order."], "values": {"formation_energy_eV_per_atom": -0.221, "energy_above_hull_meV_per_atom": 75, "cohesive_energy_eV_per_atom": 4.5, "band_gap_eV": 0.0, "states_at_fermi_level_per_eV_per_atom": 0.75, "unenhanced_sommerfeld_coefficient_mJ_per_K2_per_mol_of_atoms": 1.77, "density_g_per_cm3": 5.69, "volume_Å3_per_atom": 17.84, "magnetic_order": "antiferromagnetic", "kind_of_order_is_decided_in_this_method": true, "net_moment_μB_per_formula_unit": 0.0, "formation_energy_with_spin_orbit_eV_per_atom": -0.216, "band_gap_with_spin_orbit_eV": 0.0, "states_at_fermi_level_with_spin_orbit_per_eV_per_atom": 0.75, "dimensions_of_bonding": 3, "is_polar": false, "nearest_neighbours_Å": {"Ti–Ti": 2.83, "Ti–Te": 2.86}, "neighbours": {"Ti1": "4 Te at 2.86 Å and 8 Ti (4 at 3.02 and 4 at 3.06 Å)", "Ti2": "10 Ti at 2.83 to 3.06 Å and 2 Te at 3.02 Å", "Ti3": "10 Ti at 2.83 to 3.02 Å and 2 Te at 3.06 Å", "Te": "12 Ti (4 at 2.86, 4 at 3.02 and 4 at 3.06 Å) [TeTi₁₂ cuboctahedron]"}, "lowest_mixture_of_other_formulas": [{"formula": "Ti", "share_of_atoms": 0.625}, {"formula": "Ti5Te4", "space_group": "I4/m", "share_of_atoms": 0.375, "formation_energy_eV_per_atom": -0.788, "structure_is_from": "the Materials Project"}], "energy_above_that_mixture_meV_per_atom": 75}, "structure": {"cell": {"a": 4.103, "b": 13.102, "c": 3.983}, "sites": [["Ti", "2a", 0, 0, 0], ["Ti", "4i", 0, 0.3268, 0], ["Ti", "4j", 0, 0.1728, 0.5], ["Te", "2c", 0.5, 0, 0.5]], "relaxed_in": "r²SCAN", "before_relaxation": {"source": "a calculated one from the Alexandria database", "space_group": "Cmmm", "cell": {"a": 4.026, "b": 13.196, "c": 4.01}, "sites": [["Ti", "2a", 0, 0, 0], ["Ti", "4i", 0, 0.3282, 0], ["Ti", "4j", 0, 0.1721, 0.5], ["Te", "2c", 0.5, 0, 0.5]]}}, "notes_on_the_results": {"notes": ["Through its 4 Te, Ti1 shares edges with 12 Ti, and corners with 20 Ti (Ti–Te–Ti 117 to 180°). Through their 2 Te, Ti2 and Ti3 each share edges with 3 Ti, and corners with 16 Ti (Ti–Te–Ti 56 to 180°)."]}, "run_times": {"relaxation_and_ground_state": ["The learned potential PET-MAD, first guess at the structure, which DFT may not use (6 atoms): 11 s on 4 vCPUs (Intel Xeon).", "r²SCAN single point, 28 runs (6 atoms): from 7 s (450 k-points, light settings) to 44 s (400 k-points, spin-polarised, light settings) on 4 vCPUs (AMD EPYC), summing to 9.7 min.", "r²SCAN single point, 30 runs (12 atoms, spin-polarised): from 10 s (216 k-points, light settings) to 55 s (288 k-points, light settings) on 16 vCPUs, summing to 10 min.", "r²SCAN relaxation, 8 runs: from 12 s (6 atoms, 336 k-points, spin-polarised, 6 steps) to 41 s (12 atoms, 168 k-points, spin-polarised, 8 steps) on 16 vCPUs (AMD EPYC), summing to 3.0 min.", "r²SCAN relaxation, 3 runs (6 atoms): from 17 s (128 k-points, spin-polarised, 4 steps) to 19 s (324 k-points, 7 steps) on 4 vCPUs (AMD EPYC), summing to 53 s.", "r²SCAN single point (6 atoms, 378 k-points, spin-polarised, light settings): 2.5 min on 4 vCPUs (AMD EPYC).", "r²SCAN single point, 3 runs (12 atoms, 200 k-points, spin-polarised, light settings): 74 s to 2.2 min each on 16 vCPUs (AMD EPYC), summing to 4.8 min.", "r²SCAN single point with band energies (12 atoms, 486 k-points, bands at 327 k-points, spin-polarised): 55 s on 16 vCPUs (AMD EPYC).", "r²SCAN single point with density of states (12 atoms, 100 k-points, 800-point k-mesh for the density of states, spin-polarised): 26 s on 16 vCPUs (AMD EPYC).", "r²SCAN+SOC single point with density of states (12 atoms, 100 k-points, 800-point k-mesh for the density of states): 5.0 min on 16 vCPUs (AMD EPYC).", "Together these used 7.4 vCPU-hours."]}}